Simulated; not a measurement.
{"formula": "HgSbAs", "space_group": "P3m1", "property": "optical response and colour of a metal", "method": {"name": "r²SCAN+rVV10", "program": "dft", "known_error": "In our tests on 21 metals, its reflectance near 633 nm missed the measured one by 4 percentage points in the median, but by 19 to 28 in copper, TiN and AuAl₂, and in an earlier test by 38 in VN."}, "notes": ["The spectrum is that of independent particles, without local fields or spin–orbit coupling. The free electrons' damping isn't calculated, but taken as 0.1 eV. The transitions between bands are smeared by 0.1 eV, and their lifetimes, which would smooth peaks and dips, are left out.", "A reflectance is a flat surface's at normal incidence, and the colour is that of its mirror reflection in daylight. They and ε are means over polarisations. The film is free-standing and has that mean ε, and the sunlight is AM1.5G. The sphere is far smaller than the wavelength, and a value for a range is a mean over photon energy.", "The lowest plasmon is taken as the first energy at which ε₁ rises through zero with an ε₂ under 2, or under 5 if that zero is sharp. The strongest peak of energy loss can lie far higher. Over 8 eV ε₁ often grazes zero, so the plasmon can be many eV wide, and another zero could have counted. Its energy hasn't been tested against measurement."], "values": {"unscreened_plasma_energy_of_free_electrons_eV": 5.37, "least_unscreened_plasma_energy_over_polarisations_eV": 5.09, "polarisation_of_plasmon_and_onset": "along c", "lowest_plasmon_eV": 14.83, "interband_onset_eV": null, "reflectance_percent": {"450 nm": 69, "550 nm": 69, "633 nm": 63, "650 nm": 62}, "permittivity_at_633_nm": {"ε1": 6.7, "ε2": 43}, "interband_ε2": {"0.5 eV": 43, "0.75 eV": 27, "1 eV": 22, "1.25 eV": 25, "1.5 eV": 31, "2 eV": 45, "3 eV": 16, "5 eV": 4.3}, "colour_CIELAB": {"L*": 86, "a*": -3, "b*": -1, "C*": 3}, "sunlight_absorbed_by_an_opaque_piece_percent": 35, "daylight_through_a_10_nm_film_percent": 10, "width_of_hyperbolic_range_eV": 0.0, "absorption_of_a_small_sphere_in_water_um2_per_um3": {"400 to 700 nm": 9.1, "700 to 1350 nm": 4.3}, "mean_interband_ε2_from_800_to_2500_nm": 28}, "structure": {"cell": {"a": 3.986, "c": 5.601}, "sites": [["Hg", "1a", 0, 0, 0], ["Sb", "1b", "1/3", "2/3", 0.383], ["As", "1c", "2/3", "1/3", 0.6501]], "relaxed_in": "r²SCAN+rVV10", "starting_structure": "a calculated one from the Alexandria database"}, "ground_state": {"method": "r²SCAN+rVV10", "program": "dft", "energy_above_hull_meV_per_atom": 59, "magnetic_order": "none"}, "notes_on_the_results": {"notes": ["The free electrons' plasma energy is 5.37 eV (5.1 across c and 5.9 along c). The plasmon is given for light polarised along c, where the crystal conducts best. That polarisation's ε₁ first rises through zero at 1.31 eV, but with an ε₂ of 25 that is too damped to count as a plasmon. The lowest zero that is sharp, or has little loss, is the plasmon at 14.83 eV.", "Up to 8 eV, the mean ε₂ of the transitions between bands has a local peak of 46 at 2.0 eV. For light polarised along c, the ε₂ of the transitions between bands is already over 1 at 0.3 eV, the lowest energy that is looked at, so no onset is given. A clear window, in which it stays under 1 just above the plasmon, is looked for only where the plasmon lies under 5 eV.", "At 633 nm, depending on the polarisation, it reflects 65% across c and 60% along c, a contrast of 4 points by the unrounded values.", "The absorption of a small sphere of it in water has no strong, clear peak between 0.5 and 5 eV, but rises to 102 μm² per μm³ by 5 eV. The sphere's plasmon needs ε₁ near −3.5 and a small ε₂.", "From 1.01 eV to 1.30 eV, ε₁ is negative for one polarisation and positive for another. But to count as hyperbolic it has to be larger in size than ε₂ in both, and no such range is 0.05 eV wide. Within that stretch it comes nearest at 1.12 eV, where ε is 6.5 + 25i across c and −6.6 + 24i along c."]}, "run_times": {"this_property": ["r²SCAN+rVV10 single point with independent-particle optics (3 atoms, 972 k-points, 22 empty bands): 8.8 min on 4 vCPUs (AMD EPYC)."]}}